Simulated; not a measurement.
{"material": "amorphous Si₄₉Al₂₂B₂₁Zn₈ oxide", "nominal_atomic_percent": {"Al": 8.13, "B": 7.76, "O": 63.03, "Si": 18.11, "Zn": 2.96}, "how_its_cells_were_made": "The learned potential PET-MAD-S 1.6 cooled 6 melts of about 100 atoms (starting temperature 4300 to 4500 K) at 120 K/ps, with its pressure corrected to DFT's, to 45% of their starting temperature, and then to 300 K in a few ps. VASP, in r²SCAN+rVV10 without spin, then relaxed each glass's atoms and volume at 0 K. Springs kept the hot anions from pairing. So fast a quench leaves more disorder than a real glass has, and the composition may really crystallise or unmix.", "caution": "Some of these results are doubtful; see the notes after them.", "cell": "Number 4 of 6. One cell's values scatter about the glass's.", "atoms_in_the_cell": {"Al": 9, "B": 7, "O": 63, "Si": 18, "Zn": 3}, "structure": {"method": "A learned potential's quench, last relaxed in r²SCAN+rVV10 by our DFT code.", "cubic_cell_side_angstrom": 11.001, "positions_angstrom": {"Al": [[6.85, 0.77, 4.61], [3.11, 2.35, 10.47], [6.11, 6.78, 9.41], [9.35, 1.2, 6.77], [5.68, 9.72, 0.24], [2.85, 8.21, 1.28], [9.69, 4.46, 7.16], [1.26, 0.89, 5.58], [9.81, 4.14, 0.09]], "B": [[4.58, 1.71, 5.85], [1.25, 9.12, 10.65], [7.33, 4.13, 10.2], [6.74, 5.08, 4.09], [2.85, 5.04, 6.58], [4.77, 10.16, 5.81], [8.9, 9.83, 4.06]], "O": [[1.36, 1.59, 2.39], [4.3, 6.54, 9.78], [7.13, 9.4, 1.19], [4.03, 1.7, 7.05], [0.45, 5.14, 10.77], [0.54, 9.8, 9.73], [10.44, 6.29, 3.09], [1.63, 2.48, 4.97], [9.36, 9.26, 2.89], [7.99, 7.16, 2.39], [0.41, 7.82, 4.81], [1.28, 10.22, 4.8], [8.48, 5.62, 6.85], [7.67, 10.36, 4.15], [10.06, 0.3, 7.99], [5.41, 9.77, 6.93], [3.57, 4.64, 7.53], [7.06, 2.91, 10.82], [8.08, 5.05, 3.81], [6.12, 6.56, 7.68], [2.4, 8.48, 3.07], [1.35, 4.19, 2.0], [5.8, 4.43, 3.3], [3.16, 1.11, 0.66], [1.82, 6.43, 8.85], [10.99, 4.73, 8.22], [5.16, 0.46, 5.31], [9.47, 8.31, 0.53], [4.76, 2.8, 5.1], [1.91, 0.3, 7.02], [7.63, 7.24, 10.08], [3.82, 9.47, 5.16], [2.15, 5.46, 5.62], [10.47, 3.02, 3.34], [10.52, 1.5, 5.52], [9.03, 4.95, 1.35], [4.71, 2.57, 9.78], [2.45, 8.45, 10.3], [8.64, 4.33, 9.82], [4.34, 9.04, 1.09], [2.23, 1.87, 9.07], [10.29, 6.99, 9.44], [3.21, 0.09, 3.24], [6.3, 5.68, 5.23], [6.3, 4.98, 9.89], [1.11, 8.99, 1.0], [3.55, 8.28, 7.95], [6.8, 1.65, 8.57], [9.12, 9.15, 8.98], [7.62, 1.4, 6.13], [10.6, 2.7, 0.67], [0.17, 9.09, 7.18], [6.54, 3.9, 7.09], [5.59, 8.89, 9.53], [3.96, 2.55, 2.65], [8.96, 2.84, 7.44], [9.72, 9.89, 5.18], [10.58, 4.24, 5.61], [6.48, 1.89, 3.4], [2.85, 4.08, 10.84], [2.4, 6.47, 1.12], [5.94, 0.4, 10.79], [3.83, 10.76, 8.78]], "Si": [[2.73, 9.74, 3.97], [4.64, 9.42, 8.34], [8.35, 8.57, 1.69], [0.38, 5.85, 9.25], [0.41, 2.84, 2.02], [10.49, 9.85, 8.48], [0.13, 9.14, 5.58], [7.32, 2.56, 7.37], [2.96, 0.92, 8.05], [9.05, 7.89, 10.0], [3.06, 7.38, 9.2], [6.88, 5.53, 6.74], [1.88, 5.03, 0.73], [0.08, 2.94, 4.82], [5.26, 2.93, 3.52], [8.92, 5.83, 2.65], [6.12, 1.8, 10.09], [2.96, 1.33, 2.21]], "Zn": [[0.24, 8.05, 2.62], [4.42, 4.52, 9.3], [0.48, 5.9, 4.76]]}}, "density": {"method": "The volume that VASP's r²SCAN+rVV10 gave after the learned potential's quench.", "known_error": "It was 4% from the measured density (root mean square) in 45 oxide glasses and dense films.", "g_per_cm3": 2.53}, "thermal_conductivity": {"method": "Calculated by the harmonic theory of Allen and Feldman, in r²SCAN+rVV10 without spin, by our plane-wave PAW DFT code. That relaxed the cell's atoms again at its volume, to 0.003 eV/Å, and found its force constants by perturbation theory, at 500 eV and Γ. They were interpolated to 4×4×4 wavevectors, with the long-ranged forces of the Born charges. A mode's diffusivity sums its couplings to the others by the heat flux, and we gave that sum's delta function a Gaussian's standard deviation of 1.5 meV, which is four spacings of the lower half of the modes. The modes have Bose–Einstein statistics, and the structure is frozen at every temperature. Anharmonicity, the long free paths of sound waves, any electrons' heat and a film's interfaces are left out.", "known_error": "It usually reads low, and it failed its check on films. For about 55 bulk oxide glasses at room temperature, it gave a median 0.8 of the measured value, and 0.65 to 1.1 for eight in ten. About a quarter of those were measured as diffusivities, which we multiplied by our own heat capacities. For 19 oxide and nitride films the median was 0.8 too, but that range was 0.5 to 1.6, and it predicted the changes between one laboratory's films no better than assuming none. In–Zn and In–Ga–Zn oxides read 0.45 to 0.75, and no oxide of Hf or Zr could be checked. Other temperatures are nearly unchecked, and the cold values can be much lower still, as Si₃N₄'s was at 100 K.", "at_300_k_w_per_m_k": 0.826, "along_x_y_and_z_at_300_k_w_per_m_k": [0.785, 0.78, 0.913], "by_temperature_w_per_m_k": {"100 K": 0.404, "150 K": 0.569, "200 K": 0.684, "250 K": 0.766, "300 K": 0.826, "400 K": 0.907, "500 K": 0.957, "600 K": 0.989}}, "dielectric_response": {"method": "Perturbation theory in r²SCAN+rVV10 by our DFT code, on a shifted 2×2×2 mesh, with the ions' part from the harmonic modes at Γ. One soft mode can dominate that part in a cell.", "known_error": "These weren't themselves checked against measurements. In 356 oxide cells both constants were a median 2% above those of a method in VASP, whose static constant erred by about 25% against measured oxides. That one was 1.6 to 1.8 times too high for five of nine films with much La or Zr, and only 0.4 to 0.6 of the four highest measured constants, those of Nb₂O₅, SrTa₂O₆, LaLuO₃ and a bismuth borate.", "electronic_dielectric_constant": 2.36, "static_dielectric_constant": 5.07, "mean_born_charges_e": {"Al": 2.72, "B": 2.11, "O": -1.63, "Si": 3.15, "Zn": 2.21}}, "notes_on_the_results": {"caution": ["In this cell, as last relaxed in r²SCAN+rVV10 by our DFT code, boron has only two neighbours within 2 Å at 1 of 7 sites. The learned potential's fast quench often leaves such atoms, which a real glass needn't have. In r²SCAN+rVV10, cells with them typically have a harmonic mode at 1,800 to 2,100 cm⁻¹, which cells without them lack."]}, "run_times": ["r²SCAN+rVV10 relaxation, perturbation theory with a field and Allen–Feldman sums in our DFT code (100 atoms): 424 s on 16 vCPUs (AMD EPYC)."]}